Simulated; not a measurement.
{"formula": "PbTe3", "space_group": "P4/mmm", "property": "surface energy and work function", "of": {"face": "(1 1 1)", "terminations": ["PbTe, with 2 Te at 1.43 Å beneath it as cut", "2 Te, with PbTe at 1.44 Å beneath it as cut"]}, "method": {"name": "r²SCAN+rVV10 on a slab", "program": "dft", "known_error": "In our r²SCAN tests, work functions were 0.2 eV too low on average and up to 0.7 (37 faces of 16 crystals), and five elements' mean surface energies within 21% of measurement; compounds' are untested."}, "notes": ["The surface stress is rough: in our test on one face of a metal, it went from 0.8 to 1.9 N/m with the mesh and the thickness.", "The cut breaks 6.5 Pb–Te (3.21 to 3.22 Å) and 6.5 Te–Te (3.21 to 3.22 Å) bonds per nm², for the two new faces together.", "The slab's two sides differ, so its energy and stress are their means, and any pair of numbers is in the order of the terminations.", "The slab is bare and stoichiometric. A learned potential (PET-OMat) chose its cut and starting positions, from which r²SCAN+rVV10 relaxed it, with its middle held. A reconstruction may have been missed, and no other thickness was tried.", "The values leave out spin–orbit coupling."], "caution": "Some of these results are doubtful; see the notes after them.", "structure": {"cell": {"a": 4.534, "c": 6.442}, "sites": [["Pb", "1a", 0, 0, 0], ["Te", "1b", 0, 0, 0.5], ["Te", "1c", 0.5, 0.5, 0], ["Te", "1d", 0.5, 0.5, 0.5]], "relaxed_in": "r²SCAN+rVV10", "starting_structure": "a calculated one from the Alexandria database", "slab": {"atoms": 24, "thickness_A": 17.2, "surface_cell": {"a": 6.41, "b": 7.88, "gamma": 66.0}}}, "values": {"mean_surface_energy_J_per_m2": 0.33, "work_function_eV": [4.29, 4.35], "mean_tensile_surface_stress_averaged_over_directions_N_per_m": -0.3, "outer_atoms_move_out_from_slab_middle_A": [{"Pb": -0.23, "Te": -0.03}, {"Te": -0.28}]}, "ground_state": {"method": "r²SCAN+rVV10", "program": "dft", "energy_above_hull_meV_per_atom": 63, "magnetic_order": "none"}, "notes_on_the_results": {"notes": ["Relaxed in a learned potential, the crystal itself gains a little by distorting, which may have lowered this surface energy by up to 0.02 J/m².", "The atoms of so soft a crystal can stay where the learned potential left them, with forces under the limit, so the outer atoms' moves are unsure.", "The final run, on a finer mesh than the relaxation's, leaves forces of up to 0.10 eV/Å, so the moves are rough.", "Another cut of this face gives 0.38 J/m²."]}, "run_times": {"this_property": ["The learned potential PET-OMat, first guess at the structure, which DFT may not use (4 atoms): 7 s on 4 vCPUs (Intel Xeon).", "The learned potential PET-OMat, screening and relaxations of candidate slabs, 3 runs (at most 112 atoms): from 23 s (1 face) to 2.2 min (13 faces) on 16 vCPUs (Intel Xeon), summing to 3.0 min.", "r²SCAN+rVV10 relaxation in a fixed cell, 4 runs (cell with vacuum): from 9 s (8 atoms, 64 k-points, 5 steps) to 1.9 min (48 atoms, 18 k-points, 6 steps) on 16 vCPUs (AMD EPYC), summing to 4.2 min.", "r²SCAN+rVV10 single point (24 atoms, 81 k-points, cell with vacuum): 5 s on one H100 GPU.", "r²SCAN+rVV10 single point, 6 runs: from 15 s (4 atoms, 1,584 k-points) to 2.4 min (20 atoms, 81 k-points, cell with vacuum) on 4 vCPUs (Intel Xeon), summing to 8.0 min.", "r²SCAN+rVV10 single point (48 atoms, 36 k-points, cell with vacuum): 1.8 min on 16 vCPUs (AMD EPYC).", "r²SCAN+rVV10 relaxation in a fixed cell (16 atoms, 32 k-points, cell with vacuum, 7 steps): 54 s on 16 vCPUs (Intel Xeon).", "r²SCAN+rVV10 single point, 2 runs: 18 s (8 atoms, 792 k-points) and 41 s (16 atoms, 72 k-points, cell with vacuum) on 16 vCPUs (Intel Xeon).", "Together these used 3.4 vCPU-hours and 5 s of an H100.", "These runs were for 5 cuts of its faces together."]}}